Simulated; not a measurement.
{"formula": "Sr5Sb4", "space_group": "Cmce", "property": "refractive index and optical absorption", "method": {"name": "r²SCAN+rVV10 by independent particles, moved to HSE06's gap, without excitons, local fields, phonons or spin–orbit coupling", "program": "dft", "known_error": "In our tests on 54 crystals with direct gaps over 1.2 eV, it missed the refractive index measured below the gap by 3% on average, while Abbe numbers were about a quarter too high, and absorption near the edge was often only half the measured."}, "notes": ["Local fields, which are strong in a molecule or a molecular ion, would lower the index most along its bonds, and can halve the birefringence. If p, d or f levels of Sb form a band edge, spin–orbit coupling mixes them, which can brighten a weak or forbidden transition, though not one that parity forbids.", "Coordinates of k are in the reciprocal axes of the conventional cell."], "caution": "Some of these results are doubtful; see the notes after them.", "values": {"refractive_index_at_long_wavelengths": 3.06, "electronic_permittivity": 9.34, "refractive_index_at_589_nm": 3.61, "refractive_index_at_589_nm_by_polarisation": {"along a": 3.6, "along b": 3.55, "along c": 3.68}, "birefringence_at_long_wavelengths": 0.102, "birefringence_at_589_nm": 0.136, "abbe_number": null, "onset_of_direct_absorption_at_1_per_μm_eV": 1.0, "onset_above_band_gap_eV": 0.43, "onset_of_direct_absorption_at_10_per_μm_eV": 2.32, "direct_absorption_at_589_nm_per_μm": 5.4, "efficiency_of_an_ideal_solar_cell_0.5_μm_thick_by_direct_absorption_percent": 12.8}, "structure": {"cell": {"a": 17.02, "b": 8.624, "c": 8.647}, "sites": [["Sr", "4a", 0, 0, 0], ["Sr", "16g", 0.1462, 0.1688, 0.3351], ["Sb", "8d", 0.1981, 0, 0], ["Sb", "8f", 0, 0.1181, 0.6184]], "relaxed_in": "r²SCAN+rVV10", "starting_structure": "a guess, made by putting other elements into a known structure and scaling its cell"}, "ground_state": {"method": "r²SCAN+rVV10", "program": "dft", "energy_above_hull_meV_per_atom": 0, "magnetic_order": "none"}, "notes_on_the_results": {"notes": ["Every transition is moved up by 0.29 eV, which makes the least direct gap 0.98 eV, as in HSE06. The band gap in HSE06 is 0.57 eV, and without phonons nothing is absorbed between the two.", "The transition across r²SCAN+rVV10's least direct gap, at a point near k = (0, 0.27, 0.2), is weak: its Kane energy 2|p|²/m is 0.01 eV, as a mean over polarisations (0.00 along a, 0.02 along b and 0.02 along c). The first transition at that point whose mean Kane energy is 1 eV or more lies 1.41 eV higher.", "The polarisations' onsets lie close together: their spread, from where one reaches 1 per μm to where all do, is 0.02 eV.", "Up to 8 eV, the mean ε₂, smoothed by 0.1 eV, has peaks of 2.0 at 1.2 eV and 15 at 3.2 eV.", "Light of 589 nm lies above the direct gap, so the index there is the real part of a complex one, which we haven't tested and which can change fast with the wavelength. The mean index rises by 0.6552 from 656 to 486 nm, for an Abbe number of 4.0, which doesn't count, since the crystal absorbs at or near those wavelengths.", "Sunlight (AM1.5G) offers 64.0 mA/cm² above the band gap of 0.57 eV, of which a film 500 nm thick on a mirror, with no reflection at its front, absorbs 47.6 by direct transitions. With only the radiative loss of a perfect absorber with that gap, a film's efficiency would be 12.8%. With so indirect a gap a real film also absorbs with a phonon's help, as silicon does, and could be far more efficient.", "Spin–orbit coupling, which is left out, narrows the least direct gap by 0.09 eV, and may move the onsets by as much.", "The onsets share the error of HSE06's gap. In our tests on 27 semiconductors to which it gave under 1 eV, HSE06 missed the measured gap by 0.2 eV on average.", "The remaining notes are on the crystal's structure and ground state.", "The crystal's relaxation began in space group Pnma with 36 atoms in the primitive cell, and ended within 0.03 Å of the higher symmetry of space group Cmce.", "In r²SCAN+rVV10, a gap as narrow as this crystal's is often half the real one, or less."]}, "run_times": {"this_property": ["HSE06 single point with band energies, 4 runs (18 atoms, 36 k-points): from 57 s (bands at 7 k-points) to 95 s (bands at 16 k-points) on 32 vCPUs (Intel Xeon), summing to 5.2 min.", "r²SCAN+rVV10 single point with independent-particle optics (18 atoms, 48 k-points, 24-point k-mesh for the optics, 268 bands, k·p interpolation between the k-points): 5.8 min on 4 vCPUs (Intel Xeon).", "r²SCAN+rVV10 single point with independent-particle optics (18 atoms, 48 k-points, 1 k-point for the optics, 81 empty bands): 32 s on 16 vCPUs (Intel Xeon).", "Together these used 3.3 vCPU-hours."]}}